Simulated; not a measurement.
{"formula": "KLiFeCl4", "space_group": "P2_1", "property": "refractive index and optical absorption", "method": {"name": "r²SCAN+U+rVV10 by independent particles, moved to HSE06's gap, without excitons, local fields, phonons or spin–orbit coupling", "program": "dft", "known_error": "We have no test on magnets, and in our tests on 54 other crystals with direct gaps over 1.2 eV, it missed the refractive index measured below the gap by 3% on average."}, "notes": ["In a magnet one shift for all transitions is crude, and those within an ion's own shell, which colour many such crystals, are missing.", "The onsets share the error of HSE06's gap. In our tests on 44 magnetic insulators of 3d metals, HSE06 missed the measured gap, mostly an edge of absorption, by 0.7 eV on average, and was usually too wide.", "Coordinates of k are in the reciprocal axes of the conventional cell.", "The remaining notes are on the crystal's structure and ground state.", "In our tests on five chlorides and bromides, the gap in r²SCAN with a U was up to 1.5 eV too narrow.", "r²SCAN+U+rVV10 can choose the wrong magnetic order, or give one to a crystal that really has none.", "With a U, an order of the d orbitals can distort a crystal far more than it really does."], "caution": "Some of these results are doubtful; see the notes after them.", "structure": {"cell": {"a": 6.053, "b": 6.176, "c": 8.775, "beta": 103.57}, "sites": [["K", "2a", 0.2078, 0, 0.445], ["Li", "2a", 0.2086, 0.8681, 0.8837], ["Fe", "2a", 0.2949, 0.3617, 0.1061], ["Cl", "2a", 0.0208, 0.0271, 0.0881], ["Cl", "2a", 0.1185, 0.494, 0.3198], ["Cl", "2a", 0.4131, 0.6859, 0.7062], ["Cl", "2a", 0.4599, 0.1871, 0.8916]], "relaxed_in": "r²SCAN+U+rVV10 (U = 2.5 eV on Fe)", "starting_structure": "a calculated one from the Alexandria database"}, "values": {"refractive_index_at_long_wavelengths": 1.73, "electronic_permittivity": 3.0, "refractive_index_at_589_nm": 1.76, "refractive_index_at_589_nm_by_polarisation": {"along b": 1.75, "at 10° from c": 1.75, "nearly perpendicular to the bc plane": 1.78}, "birefringence_at_long_wavelengths": 0.022, "birefringence_at_589_nm": 0.025, "abbe_number": 36, "onset_of_direct_absorption_at_1_per_μm_eV": 4.7, "onset_above_band_gap_eV": 0.81, "onset_of_direct_absorption_at_10_per_μm_eV": 5.13, "direct_absorption_at_589_nm_per_μm": 0, "efficiency_of_an_ideal_solar_cell_0.5_μm_thick_by_direct_absorption_percent": 0.0}, "ground_state": {"method": "r²SCAN+U+rVV10", "program": "dft", "energy_above_hull_meV_per_atom": 67, "magnetic_order": "antiferromagnetic"}, "notes_on_the_results": {"notes": ["Every transition is moved up by 0.66 eV, which makes the least direct gap 3.89 eV, as in HSE06. That is also its band gap.", "The transition across r²SCAN+U+rVV10's least direct gap, at the zone-boundary point k = (0.5, 0.5, 0), is forbidden or nearly so: its Kane energy 2|p|²/m is under 0.01 eV. No transition at that point up to 3.0 eV higher has a mean Kane energy of 1 eV.", "Direct absorption that is under 1 per μm, but can still matter in a thick piece, begins at the least direct gap of 3.89 eV.", "Some polarisation reaches 1 per μm at 4.00 eV, but from 4.11 to 4.69 eV none does, and only at 4.73 eV do they all. The first polarisation lies nearly perpendicular to the bc plane and the last nearly perpendicular to the ab plane, 88° apart. In between, the strongest absorption falls back to 0.00 per μm, at 4.57 eV.", "Up to 11 eV, the mean ε₂, smoothed by 0.1 eV, has a peak of 1.1 at 5.7 eV.", "A weaker band lies below the main absorption, and the onset at 1 per μm may be either's.", "The remaining notes are on the crystal's structure and ground state.", "The crystal's relaxation began in space group P2_1/m with 14 atoms in the primitive cell, and didn't keep that symmetry."]}, "run_times": {"this_property": ["HSE06 single point with band energies (14 atoms, 18 k-points, bands at 6 k-points, spin-polarised): 72 s on 16 vCPUs (Intel Xeon).", "r²SCAN+U+rVV10 single point with independent-particle optics (14 atoms, 120 k-points, 126 bands, k·p interpolation between the k-points, spin-polarised): 3.3 min on 16 vCPUs (Intel Xeon).", "r²SCAN+U+rVV10 single point with independent-particle optics (14 atoms, 120 k-points, 1 k-point for the optics, 38 empty bands, spin-polarised): 3.6 min on 16 vCPUs (Intel Xeon).", "Together these used 2.2 vCPU-hours."]}}